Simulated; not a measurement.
{"reaction": "RuCp(SiH3)(CO)2 → RuCp(CO)2 + SiH3", "what": "Loss of SiH3 from dicarbonyl(cyclopentadienyl)(silyl)ruthenium as a radical, in the gas", "ligands": {"Cp": "cyclopentadienyl", "SiH3": "silyl", "CO": "carbonyl"}, "about": "Each species is calculated as one uncharged molecule in vacuum, in its lowest form found, whatever its form in a real solid, liquid or vapour. Molecules are chosen to fill series, and some have never been made.", "series": ["Loss of X from RuCp(CO)2X as a radical, in the gas"], "method": {"program": "The DFT code, in Gaussian basis sets, with all electrons and scalar relativity (X2C).", "structures": "Shapes, conformers and spins were searched with the learned potential OrbMol-v2. The lowest few of each spin were then relaxed in PBE0-D3(BJ), which also gave the harmonic vibrations. That used x2c-TZVPPall on C and H, and the energies' basis on other atoms.", "energies": "Single points on those structures, each with a search for lower electronic states, in x2c-TZVPPall (quadruple zeta from K on) with added diffuse functions, and with no counterpoise correction. Open shells are unrestricted, and so is a singlet where that lowers it. Each species has the spin that is lowest in ωB97M-V, which is the main method. ωB97M(2) is a double hybrid. Its second-order term can fail badly for a partly filled d shell, above all in the first row.", "CCSD(T)": "On restricted Hartree–Fock orbitals, in x2c-TZVPPall, plus MP2's change on going to x2c-QZVPPall with added diffuse functions. Hf to Hg instead have cc-pwCVTZ-PP and cc-pwCVQZ-PP, with core potentials. The valence is correlated, with any shells just under it, and the rest is frozen. It isn't extrapolated to a complete basis.", "thermal_terms": "An ideal gas at 1 bar, of rigid rotors with PBE0-D3(BJ)'s unscaled harmonic vibrations. The entropy of modes under about 100 cm⁻¹ is damped by Grimme's formula. Only one conformer counts, so entropies and free energies of floppy molecules are rough. All the methods share these terms, and the spin–orbit shift.", "charges_and_bond_orders": "Intrinsic charges and spin populations come from the DFT code's own form of intrinsic atomic orbitals, and bond orders are Wiberg–Mayer indices in similar orbitals.", "spin_orbit_coupling": "Its shift is that of self-consistent two-component PBE0, in a triple-zeta basis with spin–orbit core potentials on heavy atoms. A light degenerate radical has its first-order lowering instead, and a free F, Cl or Br atom has its hydride's shift plus that lowering (an atom's from the DFT code's built-in PBE atom)."}, "check_against_measurements": "This reaction counts as unchecked, as the check had too few cases like it. On 30 measured transition metals' bond enthalpies (nearly all to F, Cl or methyl, and none of them to Zr or Hf), ωB97M-V is off by a mean of 18 kJ/mol (4.8%), and passes the marks that were set beforehand.", "check_of_the_search": "Of 139 random reactions that were searched again, with 2.5 times the effort and other random starts, 0 of 263 species and 2 of 32 saddles came out over 4 kJ/mol lower. The largest fall in a barrier was 41 kJ/mol (13%). The reaction enthalpies moved by a mean of 0.1 kJ/mol (0.04%). That leaves out 1 whose repeat hadn't ended.", "products_less_reactants": {"enthalpy_at_298_K_kJ_per_mol": {"ωB97M-V": 309.0, "PBE0-D3(BJ)": 299.1, "r²SCAN-D4": 290.4, "ωB97M(2)": 322.9, "CCSD(T)": 312.8}, "agreement": "The 5 values agree on its sign. They span 33 kJ/mol, or 11% of ωB97M-V's.", "its_parts_kJ_per_mol": {"ωB97M-V electronic energy": 319.9, "spin–orbit shift": -0.2, "PBE0-D3(BJ) zero-point energy": -13.9, "heating to 298 K": 3.2}, "PBE0-D3(BJ)_entropy_at_298_K_J_per_mol_K": 172, "ωB97M-V_Gibbs_energy_at_1_bar_kJ_per_mol": {"298 K": 258, "500 K": 222, "700 K": 187}, "D3(BJ)_dispersion's_part_of_PBE0's_value_kJ_per_mol": 17.0}, "the_broken_bond_in_PBE0-D3(BJ)": {"ligand": "SiH3", "distances_Å": {"Ru–Si": 2.386}, "bond_order": 0.69, "relaxed_force_constant_N_per_m": 170, "ligand's_intrinsic_charge_e": -0.1, "ligand's_Bader_charge_e": 0.24, "electronic_energy_to_part_the_unrelaxed_fragments_kJ_per_mol": 316, "their_relaxation_afterwards_kJ_per_mol": {"the rest": -2, "the ligand": -5}}, "ceilings_on_the_rate": {"method": "A rough ceiling, as no path was searched: the equilibrium constant, times the rate at which the two products would rejoin if every collision of hard spheres 5 Å across did so, and at most kT/h. A barrier to rejoining, a change of spin or the need to line up makes the real rate lower, perhaps by powers of ten. It's the forward rate alone, in the high-pressure limit, so a small molecule at a reactor's pressure can be far slower, and a surface far faster. The rates aren't checked against measurements, and an error of 10 kJ/mol changes one 8-fold at 300 °C. The methods share their entropies, whose error can be tenfold too, and isn't in the spread.", "200 °C": {"log10_of_the_rate_per_s": {"ωB97M-V": -15.2, "PBE0-D3(BJ)": -14.1, "r²SCAN-D4": -13.1, "ωB97M(2)": -16.7, "CCSD(T)": -15.6}, "spread_across_methods_in_powers_of_ten": 3.6, "in_ωB97M-V": {"set_by": "the products' parting", "ΔH_kJ_per_mol": 308, "log10_of_the_prefactor_of_exp(−ΔH/RT)_per_s": 18.8}}, "300 °C": {"log10_of_the_rate_per_s": {"ωB97M-V": -9.2, "PBE0-D3(BJ)": -8.4, "r²SCAN-D4": -7.6, "ωB97M(2)": -10.5, "CCSD(T)": -9.6}, "spread_across_methods_in_powers_of_ten": 3.0, "in_ωB97M-V": {"set_by": "the products' parting", "ΔH_kJ_per_mol": 307, "log10_of_the_prefactor_of_exp(−ΔH/RT)_per_s": 18.7}}, "400 °C": {"log10_of_the_rate_per_s": {"ωB97M-V": -5.1, "PBE0-D3(BJ)": -4.3, "r²SCAN-D4": -3.7, "ωB97M(2)": -6.2, "CCSD(T)": -5.4}, "spread_across_methods_in_powers_of_ten": 2.5, "in_ωB97M-V": {"set_by": "the products' parting", "ΔH_kJ_per_mol": 306, "log10_of_the_prefactor_of_exp(−ΔH/RT)_per_s": 18.6}}}, "species": [{"species": "RuCp(SiH3)(CO)2", "name": "dicarbonyl(cyclopentadienyl)(silyl)ruthenium", "formula": "C7H8O2RuSi", "spin": "singlet", "spins_tried": ["singlet", "triplet", "quintet"], "starts_relaxed": {"by the learned potential": 38, "by DFT, until clearly higher": 4}, "in_PBE0-D3(BJ)": {"bonds_to_the_centre": [{"ligand": "Cp", "count": 1, "binds": "by 5 of its 5 possible donor atoms", "distances_Å": {"Ru–C": [2.248, 2.253, 2.253, 2.268, 2.275]}, "sum_of_those_bonds'_orders": 1.11, "ligand's_intrinsic_charge_e": -0.26}, {"ligand": "SiH3", "count": 1, "distances_Å": {"Ru–Si": 2.386}, "bond_order": 0.69, "relaxed_force_constant_N_per_m": 170, "ligand's_intrinsic_charge_e": -0.1}, {"ligand": "CO", "count": 2, "distances_Å": {"Ru–C": 1.859}, "bond_order": 1.06, "relaxed_force_constant_N_per_m": 354, "ligand's_intrinsic_charge_e": -0.07}], "angles_degrees": {"C–Ru–C": [90], "C–Ru–Cp": [131], "C–Ru–Si": [85], "Cp–Ru–Si": [118]}, "centre's_charge_e": {"intrinsic": 0.5, "Bader": 0.33}, "dipole_moment_D": 4.2, "highest_filled_level_eV": -6.84, "orbital_gap_eV": 5.96, "zero_point_energy_kJ_per_mol": 335.8, "entropy_at_298_K_J_per_mol_K": 450, "strongest_harmonic_infrared_bands_[cm⁻¹,km/mol]": [[908, 347], [2073, 866], [2120, 692], [2166, 231], [2191, 204]], "atoms_Å": "Ru 0.000 0.000 0.000; C 0.300 -1.827 1.283; C 1.522 -1.534 0.621; C 1.974 -0.263 1.085; C 1.033 0.229 2.014; C -0.014 -0.736 2.130; H -0.286 -2.725 1.165; H 2.028 -2.173 -0.084; H 2.877 0.237 0.774; H 1.092 1.166 2.544; H -0.878 -0.660 2.769; Si -1.532 -1.330 -1.257; H -2.159 -0.645 -2.423; H -0.857 -2.547 -1.800; H -2.657 -1.828 -0.411; C 0.561 0.628 -1.657; O 0.924 1.008 -2.673; C -1.358 1.270 0.013; O -2.197 2.047 0.043"}}, {"species": "RuCp(CO)2", "name": "dicarbonyl(cyclopentadienyl)ruthenium", "formula": "C7H5O2Ru", "spin": "doublet", "⟨S²⟩_in_ωB97M-V": 0.754, "spins_tried": ["doublet", "quartet"], "starts_relaxed": {"by the learned potential": 30, "by DFT, until clearly higher": 2}, "in_PBE0-D3(BJ)": {"bonds_to_the_centre": [{"ligand": "Cp", "count": 1, "binds": "by 5 of its 5 possible donor atoms", "distances_Å": {"Ru–C": [2.25, 2.25, 2.255, 2.255, 2.285]}, "sum_of_those_bonds'_orders": 1.26, "ligand's_intrinsic_charge_e": -0.31}, {"ligand": "CO", "count": 2, "distances_Å": {"Ru–C": 1.868}, "bond_order": 1.11, "relaxed_force_constant_N_per_m": 325, "ligand's_intrinsic_charge_e": -0.11}], "angles_degrees": {"C–Ru–C": [91], "C–Ru–Cp": [130]}, "centre's_charge_e": {"intrinsic": 0.53, "Bader": 0.66}, "centre's_intrinsic_spin_population": 0.71, "dipole_moment_D": 3.28, "highest_filled_level_eV": -5.73, "orbital_gap_eV": 3.01, "zero_point_energy_kJ_per_mol": 266.5, "entropy_at_298_K_J_per_mol_K": 405, "strongest_harmonic_infrared_bands_[cm⁻¹,km/mol]": [[534, 51], [561, 33], [821, 57], [2054, 1095], [2112, 932]], "atoms_Å": "Ru 0.000 0.000 0.000; C 1.070 -0.689 1.898; C -0.329 -0.823 2.074; C -0.803 -1.778 1.120; C 0.298 -2.203 0.345; C 1.460 -1.513 0.815; H 1.719 -0.037 2.462; H -0.925 -0.329 2.824; H -1.821 -2.116 1.014; H 0.270 -2.922 -0.457; H 2.464 -1.635 0.439; C 0.510 0.172 -1.789; O 0.810 0.211 -2.893; C -1.561 0.971 -0.332; O -2.553 1.508 -0.528"}}, {"species": "SiH3", "name": "silyl radical", "formula": "H3Si", "smiles": "[SiH3]", "spin": "doublet", "⟨S²⟩_in_ωB97M-V": 0.751}], "run_times": ["search over shapes, conformers and spins, with the learned potential OrbMol-v2, 3 runs (4 to 19 atoms): 11 to 111 s each on 4 vCPUs (AMD EPYC, Intel Xeon).", "PBE0-D3(BJ) relaxations and vibrations, in the DFT code, 2 runs (15 to 19 atoms): 591 to 703 s each on 8 vCPUs (AMD EPYC).", "single points in four functionals, with PBE0's charges and bond orders, in the DFT code, 2 runs (15 to 19 atoms): 165 to 196 s each on 8 vCPUs (AMD EPYC).", "PBE0-D3(BJ) relaxations and vibrations, in the DFT code (4 atoms): 9 s on 4 vCPUs (AMD EPYC).", "single points in four functionals, with PBE0's charges and bond orders, in the DFT code (4 atoms): 11 s on 4 vCPUs (AMD EPYC).", "PBE0 single points without and with spin–orbit coupling, in the DFT code, 2 runs (15 to 19 atoms): 19 to 89 s each on 8 vCPUs (AMD EPYC).", "CCSD(T) in a triple-zeta basis, and MP2 in a quadruple-zeta one, in the DFT code, 2 runs (15 to 19 atoms): 30 to 57 s each on one H200.", "PBE0 single points without and with spin–orbit coupling, in the DFT code (4 atoms): 4 s on 4 vCPUs (AMD EPYC).", "CCSD(T) in a triple-zeta basis, and MP2 in a quadruple-zeta one, in the DFT code (4 atoms): 4 s on 4 vCPUs (AMD EPYC).", "PBE0-D3(BJ) single points of the two unrelaxed fragments, in the DFT code (15 atoms): 11 s on 8 vCPUs (AMD EPYC)."]}